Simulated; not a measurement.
{"formula": "YPdSb", "space_group": "F-43m", "property": "point defect", "of": {"defect": "Se on Sb's site"}, "method": {"name": "DD-RSH-CAM supercell at one k-point, with the atoms held where r²SCAN left them after a search in PBEsol, and corrected for its size", "program": "VASP 6.6.1, with our DFT code for the band gap and the permittivities, and pydefect 0.10.1 for the correction", "known_error": "Seventeen donors' levels were 0.19 eV from measured ones on average, but the six deeper than 0.1 eV were 0.4 off and the worst 1.7."}, "notes": ["Charges from +1 to −1 were calculated, in a supercell of 48 atoms whose images lie 11.4 Å apart. There, at one mean-value k-point, away from Γ, VASP relaxed ten defect structures with PBEsol, and then, with r²SCAN, the best at each charge that the defect held. A relaxation stops, often at its first step in the second functional, once it is predicted to gain under 4 meV more in the first or 8 meV in the second, and that gain is counted. One that runs out of steps may have up to 50 meV left. The size correction (after Kumagai and Oba) uses a static permittivity of 18.0.", "Only the nearest neighbours are listed, so longer bonds may be left out.", "A shallow level's depth isn't the hybrid's own, since the model takes its mass and permittivity from the study in r²SCAN."], "caution": "Some of these results are doubtful; see the notes after them.", "values": {"host_band_gap_eV": 0.28, "stable_charges": [1, 0], "transition_levels": [{"charges": "+1/0", "above_valence_band_eV": 0.25, "below_conduction_band_eV": 0.03, "kind": "shallow donor"}]}, "structure": {"cell": {"a": 6.575}, "sites": [["Y", "4a", 0, 0, 0], ["Pd", "4c", 0.25, 0.25, 0.25], ["Sb", "4b", 0.5, 0.5, 0.5]], "relaxed_in": "r²SCAN", "starting_structure": "a calculated one from the Materials Project"}, "ground_state": {"method": "r²SCAN", "program": "our DFT code", "energy_above_hull_meV_per_atom": 0, "magnetic_order": "none"}, "notes_on_the_results": {"notes": ["VASP then ran DD-RSH-CAM on two of the defect's structures and on the perfect cell, with the atoms held. Those are the states that were stable in r²SCAN or might become so, and the hybrid hasn't tested any other charge. The valence-band top is the perfect cell's highest level, moved by r²SCAN's step from its k-point to the true top, and the gap of 0.3 eV is DD-RSH-CAM's by our DFT code. These values leave out spin–orbit coupling, which narrows the ground state's gap by 0.08 eV. DD-RSH-CAM's share of exact exchange falls from 100% at short range to 6% at long range, which is the inverse of the crystal's electronic permittivity, and is half way between at 0.4 Å. Where a band edge is made of d levels whose shell isn't full, DD-RSH-CAM's gap can be far too wide: by 1 to 3 eV in the monoxides from MnO to NiO (Liu et al., 2020, J. Phys.: Condens. Matter 32, 015502). In our tests it is 0.7 eV too wide in TiO₂, whose shell is empty, and in LiCoO₂, whose cobalt has no moment, it is 6.5 eV where HSE06 gives 4.2.", "As the Fermi level rises through the gap, the defect's charge goes from +1 to 0. (+1/0) is shallow: no deeper state of its electron was found, and a hydrogen-like model with a calculated band mass of 0.64 free-electron masses binds it by roughly 0.027 eV. No negative state was found to be stable in the gap.", "Counting from the valence-band top, the study from r²SCAN's energies, in HSE06's gap of 0.4 eV, has (+1/0) shallow, about 0.027 eV from the conduction-band bottom by a hydrogen-like model.", "At a charge of +1, it has 4 Pd at 2.90 Å and 6 Y at 3.27 Å, where Sb had 4 Pd at 2.85 Å and 6 Y at 3.29 Å.", "In DD-RSH-CAM some of the charge is in a band at a charge of 0, so that state is left out.", "This method can miss carriers that trap themselves on low-spin Co in its oxides, so it may miss one on Pd here, and a shallow level may in truth be deep. At a charge of −1 the extra electrons spread widely from each of the search's usual starting structures that settled in PBEsol, whose conduction band lies too low. So four distorted starting structures were relaxed again at a k-point where that band lies 0.54 eV higher. None gave a settled structure with those electrons localised in the gap. A DX centre isn't ruled out.", "These further numbers aren't settled. A state at a charge of 0 isn't counted, since some of the charge is in a band. If it is counted, then by DD-RSH-CAM's own states, at +1 and 0, (+1/0) lies 0.10 eV below the conduction-band bottom. The energy of so spread an electron depends on the cell. At its one k-point, the perfect crystal's lowest empty level lies 0.14 eV above the conduction-band bottom, and the electron gains up to 0.12 eV by exchange with itself.", "The remaining notes are on the crystal's structure and ground state.", "Without spin–orbit coupling, a narrow gap in r²SCAN of a compound of Sb, Te, Hg or Tl can be too wide as well as too narrow."]}, "run_times": {"this_property": ["Our DFT code, r²SCAN DFPT permittivity and Born charges with their ground state (3 atoms, 7×7×7 k-mesh, further k-points of its own for the field's response): 23 s on 4 vCPUs (Intel Xeon 6975P-C).", "Our DFT code, RPA@r²SCAN dielectric matrix at one q-point with its ground state (3 atoms, 2×2×2 k-mesh, 638 empty bands, 150 eV screening cutoff): 6 s on 4 vCPUs (AMD EPYC).", "Our DFT code, DD-RSH-CAM single point (3 atoms, 6×6×6 k-mesh): 10 s on 16 vCPUs (AMD EPYC).", "Our DFT code, DD-RSH-CAM's screened stand-in single point with band energies (3 atoms, 6×6×6 k-mesh, bands at 1 k-point): 12 s on 16 vCPUs (AMD EPYC).", "Our DFT code, r²SCAN single point (3 atoms, 5×5×5 k-mesh): 2 s on 4 vCPUs (AMD EPYC 9R45).", "Our DFT code, HSE06 single point with band energies (3 atoms, 6×6×6 k-mesh, bands at 1 k-point): 12 s on 16 vCPUs (AMD EPYC).", "Our DFT code, r²SCAN single point with band energies (3 atoms, 7×7×7 k-mesh, bands at 4 k-points): 3 s on 4 vCPUs (AMD EPYC).", "Our DFT code, r²SCAN DFPT Γ-point phonons, permittivity and Born charges with their ground state (3 atoms, 7×7×7 k-mesh, further k-points of its own for the field's response): 26 s on 4 vCPUs (AMD EPYC).", "pydefect, finite-size charge corrections, 10 runs: 2 s each on 4 vCPUs (Intel Xeon), summing to 20 s.", "Its runs, timed or not, include those on the perfect crystal, and the semilocal search for the defect's structures."]}}